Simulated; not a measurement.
{"formula": "Mn2S3", "space_group": "R-3", "property": "altermagnetism and spin splitting", "method": {"name": "r²SCAN", "program": "dft", "known_error": "Its classing of a given order agreed with a second analysis for all 137 antiferromagnets in our tests, so it is as sure as the calculated order and structure."}, "notes": ["The remaining notes are on the crystal's structure and ground state.", "Without a U, r²SCAN can turn an insulating sulfide or selenide with moments into a metal, as r²SCAN did GaV₄S₈ in our tests, though most such metals had no gap in HSE06 either.", "r²SCAN can give a metal moments that are too large, or that the real one lacks, and can choose the wrong order.", "r²SCAN's large moments on Mn made several metals' volumes over 5% too large in our tests."], "caution": "The crystal's structure or ground state is in some doubt; see the notes after the results.", "structure": {"cell": {"a": 6.017, "c": 17.621}, "sites": [["Mn", "3a", 0, 0, 0], ["Mn", "3b", 0, 0, 0.5], ["Mn", "6c", 0, 0, 0.1708], ["S", "18f", 0.0167, 0.3432, 0.7573]], "relaxed_in": "r²SCAN", "starting_structure": "a calculated one from the Alexandria database"}, "values": {"is_altermagnet": false, "largest_spin_moment_within_a_sphere_μB": 4.05}, "ground_state": {"method": "r²SCAN", "program": "dft", "energy_above_hull_meV_per_atom": 39, "magnetic_order": "antiferromagnetic"}, "notes_on_the_results": {"notes": ["In the calculated order, spins are opposed in all of the Mn1–Mn3 pairs at 3.01 Å and in 2/3 of the Mn2–Mn3 pairs at 3.47 Å. An element's sites are numbered as they come in the structure. The real crystal's pattern can be another.", "It isn't an altermagnet, since a translation takes one spin's atoms to the other's, which makes the two spins' bands the same at every k-point. None of the orders that were searched is one.", "The remaining notes are on the crystal's structure and ground state.", "In its magnetic order, a distortion strains the crystal by up to 1.2% and shifts atoms by up to 0.04 Å, which is averaged out in the structure that is given."]}}